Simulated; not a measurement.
{"formula": "Ba3Ti2O7", "space_group": "Fmm2", "property": "elastic stiffness", "method": {"name": "r²SCAN, from the stresses under strains of about 1% with the atoms relaxed, at 0 K", "program": "dft", "known_error": "In our tests of r²SCAN on semiconductors and insulators without moments, the bulk modulus was typically 6% from the measured one (167 crystals), and the shear modulus 4%, mostly too high (57)."}, "notes": ["The constants are the independent ones, in Voigt's notation, with x along a and y in the plane of a and b.", "The first three moduli are a polycrystal's, as Hill's means of Reuss's and Voigt's bounds, and they give the sound speeds and the Debye temperature. The hydrostatic bulk modulus is a single crystal's, in the limit of zero pressure. The minimum conductivity is Cahill's estimate of what vibrations alone would carry in the same solid fully disordered, at high temperature, and isn't the crystal's.", "An elastically stable crystal can still have unstable vibrations.", "The remaining notes are on the crystal's structure and ground state.", "The gap in r²SCAN is typically 20 to 30% too narrow, by our tests."], "values": {"bulk_modulus_GPa": 101, "shear_modulus_GPa": 52.6, "young_modulus_GPa": 134, "poisson_ratio": 0.28, "elastically_stable": true, "elastic_constants_GPa": {"C11": 219, "C12": 76.0, "C13": 9.5, "C22": 204, "C23": 74.1, "C33": 186, "C44": 53.4, "C55": 27.5, "C66": 53.9}, "density_g_per_cm3": 5.95, "hydrostatic_bulk_modulus_GPa": 99.5, "bulk_modulus_bounds_GPa": [99.5, 103], "shear_modulus_bounds_GPa": [48.3, 56.9], "universal_anisotropy_index": 0.92, "bulk_over_shear_modulus": 1.93, "young_moduli_along_x_y_z_GPa": [188, 150, 157], "linear_compressibilities_along_x_y_z_per_TPa": [3.71, 1.91, 4.43], "longitudinal_sound_speed_km_per_s": 5.36, "transverse_sound_speed_km_per_s": 2.97, "mean_sound_speed_km_per_s": 3.31, "debye_temperature_K": 405, "minimum_lattice_thermal_conductivity_W_per_m_K": 1.1}, "structure": {"cell": {"a": 5.697, "b": 21.234, "c": 5.714}, "sites": [["Ba", "4a", 0, 0, 0], ["Ba", "8c", 0, 0.1835, 0.0013], ["Ti", "8c", 0, 0.0949, 0.4881], ["O", "4a", 0, 0, 0.515], ["O", "8c", 0, 0.1861, 0.5145], ["O", "16e", 0.2449, 0.0945, 0.266]], "relaxed_in": "r²SCAN", "starting_structure": "a calculated one from the Materials Project"}, "ground_state": {"method": "r²SCAN", "program": "dft", "energy_above_hull_meV_per_atom": 5, "magnetic_order": "none"}, "run_times": {"this_property": ["r²SCAN relaxation in a fixed cell for the elastic constants, 6 runs (12 atoms, 100 k-points): from 20 s (8 steps) to 56 s (10 steps) on 16 vCPUs, summing to 3.1 min.", "r²SCAN relaxation in a fixed cell for the elastic constants (12 atoms, 100 k-points, 6 steps): 68 s on 4 vCPUs (Intel Xeon).", "Together these used 54 vCPU-minutes."]}}